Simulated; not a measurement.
{"formula": "HfO2", "space_group": "Pnma", "property": "elastic stiffness", "method": {"name": "r²SCAN, from the stresses under strains of about 1% with the atoms relaxed, at 0 K", "program": "dft", "known_error": "In our tests of r²SCAN on semiconductors and insulators without moments, the bulk modulus was typically 6% from the measured one (167 crystals), and the shear modulus 4%, mostly too high (57)."}, "notes": ["The constants are the independent ones, in Voigt's notation, with x along a and y in the plane of a and b.", "The first three moduli are a polycrystal's, as Hill's means of Reuss's and Voigt's bounds, and they give the sound speeds and the Debye temperature. The hydrostatic bulk modulus is a single crystal's, in the limit of zero pressure. The minimum conductivity is Cahill's estimate of what vibrations alone would carry in the same solid fully disordered, at high temperature, and isn't the crystal's.", "An elastically stable crystal can still have unstable vibrations.", "The values leave out spin–orbit coupling.", "The remaining notes are on the crystal's structure and ground state.", "The gap in r²SCAN is typically 20 to 30% too narrow, by our tests."], "values": {"bulk_modulus_GPa": 251, "shear_modulus_GPa": 104, "young_modulus_GPa": 275, "poisson_ratio": 0.32, "elastically_stable": true, "elastic_constants_GPa": {"C11": 490, "C12": 168, "C13": 199, "C22": 361, "C23": 146, "C33": 417, "C44": 60.5, "C55": 92.7, "C66": 144}, "density_g_per_cm3": 11.8, "hydrostatic_bulk_modulus_GPa": 248, "bulk_modulus_bounds_GPa": [248, 255], "shear_modulus_bounds_GPa": [99.2, 110], "universal_anisotropy_index": 0.56, "bulk_over_shear_modulus": 2.41, "young_moduli_along_x_y_z_GPa": [364, 285, 316], "linear_compressibilities_along_x_y_z_per_TPa": [0.87, 1.82, 1.35], "longitudinal_sound_speed_km_per_s": 5.76, "transverse_sound_speed_km_per_s": 2.98, "mean_sound_speed_km_per_s": 3.34, "debye_temperature_K": 463, "minimum_lattice_thermal_conductivity_W_per_m_K": 1.4}, "measured": ["Measured on HfO2 (P21/c): Debye temperature 484 K (polycrystal, from elastic constants, from sonic-resonance elastic moduli).", "Measured on HfO2 (phase not stated): Poisson's ratio 0.25 (bulk value).", "Measured on HfO2 (phase not stated): Poisson's ratio 0.2.", "Measured on HfO2 (monoclinic, P21/c): Young's modulus 240 GPa (298 K).", "Measured: bulk modulus 340 GPa (PbCl2 type).", "Measured on HfO2 (phase not stated): density 10.108 g/cm³ (X-ray diffraction).", "Measured on HfO2 (phase not stated): density 10.2 g/cm³.", "Measured on HfO2 (P21/c): shear modulus 109.2 GPa (powder, sonic resonance at room temperature)."], "structure": {"cell": {"a": 5.541, "b": 3.317, "c": 6.468}, "sites": [["Hf", "4c", 0.2479, 0.25, 0.109], ["O", "4c", 0.3602, 0.25, 0.4244], ["O", "4c", 0.4775, 0.25, 0.8404]], "relaxed_in": "r²SCAN", "starting_structure": "a calculated one from the Materials Project"}, "ground_state": {"method": "r²SCAN", "program": "dft", "energy_above_hull_meV_per_atom": 116, "magnetic_order": "none"}, "notes_on_the_results": {"notes": ["The remaining notes are on the crystal's structure and ground state.", "The crystal lies 116 meV per atom above another structure of this formula, a measured one (COD 1528988) in space group P2_1/c."]}, "run_times": {"this_property": ["r²SCAN relaxation in a fixed cell for the elastic constants, 6 runs (12 atoms, 168 k-points, 4 steps): 10 to 16 s each on 16 vCPUs (AMD EPYC), summing to 75 s.", "r²SCAN relaxation in a fixed cell for the elastic constants (12 atoms, 168 k-points, 2 steps): 19 s on 4 vCPUs (AMD EPYC).", "Together these used 21 vCPU-minutes."]}}